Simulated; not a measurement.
{"formula": "Ba3YPtRuO9", "space_group": "C2/m", "property": "electronic permittivity and Born charges", "method": {"name": "HSE06 perturbation theory, with the ions held, on the structure from r²SCAN, in its magnetic order", "program": "dft", "known_error": "In our tests of HSE06 on 15 magnetic insulators, beside four in which it gave no value or didn't finish, the electronic permittivity was typically 6% from the measured one, and no crystal's mean error was much over 10%, except in two compounds of Eu, whose values were 20 and 51% too high, but no tested crystal had a moment on a 4d or 5d metal."}, "notes": ["The indices and the reflectance, at normal incidence, hold well below the gap and above the vibrations, and the polarisability is by Clausius and Mossotti's relation. A single permittivity is a mean over directions, and the single index and the reflectance follow from the mean electronic permittivity. The principal indices are listed lowest first, and the birefringence is their spread.", "Tensors have x along a and y in the plane of a and b, and a Born tensor is that of the atom at its site's listed position, with a row for each direction of the field. An element's sites are numbered in the structure's order.", "The structure's stability wasn't tested in HSE06.", "The values leave out spin–orbit coupling.", "The remaining notes are on the crystal's structure and ground state.", "With spin–orbit coupling a gap in r²SCAN is usually too narrow, so it needn't be nearer the real one than the gap without.", "The magnetic orders were compared without spin–orbit coupling, which is strong on Ru, and can change which is lowest.", "r²SCAN can choose the wrong magnetic order, or give one to a crystal that really has none."], "caution": "Some of these results are doubtful; see the notes after them.", "values": {"electronic_permittivity": 4.82, "refractive_index": 2.19, "principal_refractive_indices": [2.118, 2.119, 2.339], "birefringence": 0.22, "reflectance_below_the_gap": 0.14, "electronic_polarisability_Å3_per_formula_unit": 29.7, "electronic_permittivity_tensor": [[4.49, 0, -0.01], [0, 4.49, 0], [-0.01, 0, 5.47]], "born_charges_e": [{"site": "Ba1", "mean": 2.61, "tensor": [[2.89, 0, 0.19], [0, 2.95, 0], [0.08, 0, 2.0]]}, {"site": "Ba2", "mean": 2.87, "tensor": [[2.93, 0, 0.04], [0, 2.94, 0], [-0.02, 0, 2.75]]}, {"site": "Ba3", "mean": 2.98, "tensor": [[2.94, 0, 0.03], [0, 2.9, 0], [0, 0, 3.1]]}, {"site": "Y1", "mean": 5.09, "tensor": [[4.65, 0, -0.11], [0, 4.71, 0], [0.16, 0, 5.92]]}, {"site": "Y2", "mean": 5.7, "tensor": [[5.56, 0, -0.43], [0, 5.57, 0], [0.33, 0, 5.97]]}, {"site": "Pt", "mean": 2.4, "tensor": [[2.08, 0, -0.05], [0, 2.05, 0], [-0.08, 0, 3.07]]}, {"site": "Ru", "mean": 5.34, "tensor": [[4.45, 0, -0.17], [0, 4.5, 0], [-0.17, 0, 7.06]]}, {"site": "O1", "mean": -2.35, "tensor": [[-2.84, 0, 0.83], [0, -1.54, 0], [1.38, 0, -2.68]]}, {"site": "O2", "mean": -2.76, "tensor": [[-3.58, 0, -1.47], [0, -1.62, 0], [-1.83, 0, -3.08]]}, {"site": "O3", "mean": -2.06, "tensor": [[-2.58, 0, 0.08], [0, -1.23, 0], [0.01, 0, -2.38]]}, {"site": "O4", "mean": -2.79, "tensor": [[-2.29, -1.02, 0.85], [-0.98, -3.28, 1.25], [0.88, 1.46, -2.81]]}, {"site": "O5", "mean": -2.34, "tensor": [[-1.82, -0.46, -0.38], [-0.51, -2.45, -0.73], [-0.68, -1.22, -2.74]]}, {"site": "O6", "mean": -2.08, "tensor": [[-1.58, 0.64, -0.07], [0.63, -2.32, 0.26], [0, 0.19, -2.34]]}]}, "structure": {"cell": {"a": 10.204, "b": 5.895, "c": 14.769, "beta": 91.3}, "sites": [["Ba", "4i", 0.0027, 0, 0.242], ["Ba", "4i", 0.3303, 0, 0.3988], ["Ba", "4i", 0.3365, 0, 0.0847], ["Y", "2a", 0, 0, 0], ["Y", "2c", 0, 0, 0.5], ["Pt", "4i", 0.3282, 0, 0.8365], ["Ru", "4i", 0.3394, 0, 0.656], ["O", "4i", 0.1658, 0, 0.9079], ["O", "4i", 0.1904, 0, 0.5752], ["O", "4i", 0.4841, 0, 0.7517], ["O", "8j", 0.075, 0.2634, 0.4088], ["O", "8j", 0.096, 0.2622, 0.0834], ["O", "8j", 0.2424, 0.2746, 0.2592]], "relaxed_in": "r²SCAN", "starting_structure": "a calculated one from the Materials Project"}, "ground_state": {"method": "r²SCAN", "program": "dft", "energy_above_hull_meV_per_atom": 8, "magnetic_order": "antiferromagnetic"}, "notes_on_the_results": {"notes": ["Where the gap without exact exchange is narrow or closed, as it is here, HSE06's electronic permittivity can be far off.", "The remaining notes are on the crystal's structure and ground state.", "The crystal's relaxation began in space group P-3m1 with 30 atoms in the primitive cell, and didn't keep that symmetry.", "The ground state's band edges weren't searched for again with spin–orbit coupling, so its gap with that may be too wide.", "Without a U, the gap in r²SCAN of a compound with moments on an open d shell can be several times too narrow."]}, "run_times": {"this_property": ["HSE06 single point (60 atoms, 12 k-points, spin-polarised): 3.4 min on 16 vCPUs (Intel Xeon).", "HSE06 DFPT permittivity and Born charges with their ground state (60 atoms, 12 k-points, further k-points of its own for the field's response, spin-polarised): 69 min on 32 vCPUs (Intel Xeon).", "Together these used 38 vCPU-hours."]}}